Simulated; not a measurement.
{"subject": "InGaZnO₄ with V on 11.1% of the Zn sites (1.4×10²¹ cm⁻³)", "series": ["Dopants on 11.1% of the Zn sites of InGaZnO₄ (1.4×10²¹ cm⁻³)", "V on Zn in InGaZnO₄"], "host": {"name": "InGaZnO₄", "space_group": "R3m", "conventional_vectors_ang": {"a": [-1.655, 2.867, 0.0], "b": [3.311, 0.0, 0.0], "c": [0.0, 0.0, -25.765]}, "about": "Its lattice was relaxed beforehand in our DFT code, with r²SCAN. It's a crystal with its Ga and Zn in separate layers. Real IGZO has those mixed, and in transistors is mostly amorphous.", "conduction_edge_at": "Γ", "valence_edge_at": "0.33 of the way from Γ to Z"}, "cell": {"about": "One neutral dopant in a periodic cell with the undoped lattice, so the dopants form an ordered array, all of them substitutional, with no pairs, clusters or compensating defects. It doesn't show whether so much can be dissolved, or how much of it would be active in a real sample. In particular, one neutral dopant can't form a negative DX centre by taking another's electron.", "formula": "Zn8In9Ga9O36V", "nearest_dopants_apart_ang": 9.9, "vectors_ang": [[-4.966, 8.601, 0.0], [9.932, 0.0, 0.0], [4.966, -0.956, -8.588]]}, "structure": {"method": "r²SCAN in VASP 6.6.1 (our patched build), on a k-mesh of 3×3×3, through Γ, with our own optimiser. PBEsol first relaxed 7 starts with no symmetry in a cell of 63 atoms: the dopant on its site, with its neighbours moved out or in, with a bond broken in either of two ways, and shaken. r²SCAN then relaxed the lowest few there, each with the symmetry that it nearly had, and the best once more with no symmetry and a bond stretched. That search was repeated in a cell of 28 atoms, where free electrons cost more, and its best form, if new, was tried too. A form with less symmetry is taken only if it's lower by about 0.03 eV. In r²SCAN, a dopant whose valence differs from the replaced atom's began with a moment, and unless one is given lost it, or was lower without it. A hybrid's own relaxation, which wasn't run, might trap a carrier that this leaves free.", "known_error": "The search can miss a lower form for a dopant with two or more spare electrons. ", "site": "Zn site, beside 4 O", "point_group": "m", "dopant's_move_ang": 0.14, "bonds_ang": ["O 1.922", "O 1.922", "O 1.924", "O 1.993", "O 2.200"], "moment_bohr_magnetons": 2.01, "the_replaced_atom's_bonds_ang": ["O 1.969", "O 1.993", "O 1.993", "O 1.993"], "atoms_near_the_dopant_ang": ["V 0.000 0.000 0.000", "O -1.628 -0.945 0.387", "O 1.628 -0.945 0.387", "O 0.000 1.883 0.393", "O 0.000 0.002 -1.993", "O 0.000 -0.003 2.199", "Ga 0.000 1.927 2.435", "Ga -1.670 -0.967 2.434", "Ga 1.671 -0.967 2.434", "Zn -1.682 2.884 -0.147", "Zn 1.682 2.884 -0.147", "Zn 3.340 0.013 -0.129", "Zn -3.340 0.013 -0.129", "Zn 1.661 -2.905 -0.146", "Zn -1.661 -2.905 -0.146", "In -1.657 -0.956 -3.136", "In 1.657 -0.956 -3.136", "In 0.000 1.911 -3.155", "O 3.309 1.913 0.429", "O -3.309 1.913 0.429", "O 0.000 -3.824 0.423", "O 3.304 0.004 -2.089", "O -3.304 0.004 -2.089", "O -1.652 2.864 -2.105", "O 1.653 2.864 -2.105", "O 1.659 -2.870 -2.108", "O -1.659 -2.870 -2.108", "O 3.304 -0.010 2.349", "O -3.304 -0.010 2.349", "O -1.658 -2.859 2.353", "O 1.658 -2.859 2.353", "O 1.649 2.860 2.368", "O -1.649 2.860 2.368"], "notes": ["This cell's shape keeps only a mirror of the crystal's symmetry."]}, "lattice_strain": {"method": "r²SCAN in VASP 6.6.1 (our patched build): the doped cell's stress, less the undoped cell's and corrected for the plane waves' cutoff and the forces left on its atoms, over the host's stiffness. This is the strain that would free the cell, to first order, averaged over the dopant's orientations. It includes the free carriers' own effect. The bands below are at the undoped lattice, and the gap's further change is the undoped host's under this strain, in r²SCAN.", "known_error": "Against measured lattices, for 17 dopants in Si, Ge, diamond, GaAs, GaSb and two oxides, the median error in the strain over the dopants' density was 0.25 Å³, or 9%, with every sign right, which passed our check. In those oxides, Nb's in SrTiO₃ was 1% too large, and Sn's in In₂O₃ 37% too small. It has no layered host.", "mean_linear_strain_percent": 0.208, "by_axis_percent": {"across c": 0.291, "along c": 0.044}, "linear_strain_over_the_dopants'_density_ang3": 1.53, "gap's_further_change_eV": -0.02}, "bands": {"method": "Each method is a self-consistent run in VASP 6.6.1 (our patched build) on the structure above, with a Gaussian smearing of 0.08 eV and no spin–orbit coupling. Our own script unfolds its orbitals by projecting them on the host's Bloch states. A doped cell's band edge is where most of the weight of the host's edge state has gone, so the dopant's own states may lie in the gap beyond it. Where the dopant splits degenerate states, an edge or valley is the mean of those that fold onto one k-point of the cell. Changes are from the same cell with no dopant, and an edge's own shift is against the mean potential at the cores of the host's atoms beyond the dopant's neighbours. A share on an atom is that of the weight within all the atoms' spheres. Carriers count as free where over half of their orbital (or 35%, if that gives a whole number of them) lies on the host's few states nearest the edge, or nearly all on its nearest dozen, and the edge itself holds some. Two filled orbitals that share one such state evenly count as one. The plane waves reach 430 eV, with the PAW files Ga_d_GW, In_d_GW, O_GW, V_sv and Zn_GW. The undoped host's Fermi surface for that many carriers comes from fine k-meshes of its primitive cell, in the same method, at 0 K, and gives the rigid bands' values. The unfolded band's shift and slope at one pair of k-points then give the values with the dopant, and those with the same carriers in a uniform background in its place. Those points lie away from the array's Bragg planes, on HSE06's surface for the nearest of 0.5, 1, 2 or 3 carriers in the cell. An ordered array also slows an orbital just by mixing in the host's states that it folds nearby, as a random alloy wouldn't. So the slope is divided by that which the same mixture of up to 14 of the nearest would have in the rigid bands. The Fermi level and the edges keep the array's repulsion between those states, except among nearly level ones, whose mean is taken. The optical mass is ne²/ε₀ωp², with ωp unscreened, so a measured plasma edge lies lower by about √ε∞. It has no enhancement by phonons. None of these functionals has the carriers' dynamical screening, which narrows a real doped crystal's gap, and only the hybrid has part of their exchange. The absorption edge is the lowest vertical transition that the carriers don't block, whether or not it's allowed, with no excitons or band tails. The band that holds no carriers is taken to shift as its edge does. The array folds host states near the conduction edge onto each other, and the dopant's self-consistent potential mixes them. The scattering potential is the root-mean-square matrix element between those that first become nearly level, about 1.51 eV from the edge and 0.73 Å⁻¹ apart, times the cell's volume. Where a second band is nearly level at the same wavevector, the mean includes the element with it too, which may be zero by symmetry. In the Born approximation the rate of scattering between them goes as its square. It isn't a mobility, and says nothing of scattering between other states. It's left out where the dopant mixes them strongly with further levels. Levels are from the doped cell's valence edge, and their ranges are over the k-points that were run. The dopant's own are the states with over a quarter of their weight on it, within the energies that were looked at.", "known_error": "The masses missed our check against measured plasma energies: for 10 pairs of host and dopant, HSE06's median error was 32%, and the meta-GGAs' 19 to 34%. In HSE06, Mo in In₂O₃ got no mass, and counts as a miss. P in Ge was within 1%, Sn in In₂O₃ about 10% too light, C in GaAs 45% too heavy, and Nb in SrTiO₃ 65% too light. Two labs' masses for Al in ZnO themselves differ by a factor of 1.8. The rise of the absorption edge, or of the Fermi level over the valence edge, missed our check: for 10 donors in oxides and GaN, HSE06's was always above the measured one, by a median of 0.24 eV, or 82%, and the meta-GGAs' by 0.23 to 0.29 eV. It had the right order in 39 of the 41 pairs of one lab's samples that differ by over 0.05 eV. The gap's narrowing by carriers missed our check: for Si in β-Ga₂O₃ and Zn in GaAs, HSE06 gave only about 12% of that inferred from measurements, and the meta-GGAs about 5%. Which of a dopant's carriers are bound, and its own levels, weren't checked against measurements, and one dopant in a cell can't be a mixture of charge states. Mo on 6.25% of In₂O₃'s In sites has no free electrons here in HSE06, though measured Mo-doped films have 2 to 5×10²⁰ cm⁻³. In our tests on F in ZnO and Al in Si, a cutoff of 620 eV with finer grids moved the meta-GGAs' change of gap, Fermi level and mass by at most 1%. For Al in 54 atoms of Si, a finer k-mesh moved HSE06's by 3%, 1% and under 1%. The array's shape matters. For 147 dopants in two shapes of cell, scaled to one concentration, r²SCAN's change of gap differed by a median of 0.012 eV (28% of it), and for one in ten by over 0.04 eV, or more than its own size. Between two shapes of cell, for 120 donors and acceptors in r²SCAN, the dopant's effect on the Fermi level differed by a median of 0.006 eV (2% of its depth), and for one in ten by over 0.04 eV (9%). Its effect on the mass differed by under 4% of the mass for nine in ten. ", "HSE06, a screened hybrid": {"k_mesh": "2×2×2, shifted off Γ", "spin": "It was started with a moment, and the array's moments are all parallel. An edge's level is the two spins' mean.", "outcome": "Each dopant gives 1 free electron to the host's conduction band, or 1.4×10²¹ cm⁻³.", "moment_bohr_magnetons": {"cell": 2.0, "in_the_dopant's_sphere": 1.86, "in_its_neighbours'": -0.01}, "undoped_gap_eV": 2.995, "gap_change_eV": 0.028, "conduction_edge": {"shift_eV": -0.134, "weight_kept_percent": 99, "on_the_dopant_percent": 0.6, "minority_spin_over_majority_eV": 0.011}, "valence_edge": {"shift_eV": -0.162, "weight_kept_percent": 64, "on_the_dopant_percent": 0.5, "split_in_the_majority_spin_between": [{"shift_eV": -0.165, "weight_percent": 63}, {"shift_eV": 5.696, "weight_percent": 11}], "minority_spin_over_majority_eV": 0.007}, "free_electrons": {"with_the_dopant": {"fermi_level_above_the_conduction_edge_eV": 1.338, "fermi_level_above_the_valence_edge_eV": 4.36, "absorption_edge's_rise_eV": 1.37, "optical_mass_in_electron_masses": 0.448, "unscreened_plasma_energy_eV": 2.05}, "undoped_in_a_uniform_background": {"gap_change_eV": -0.13, "fermi_level_above_the_conduction_edge_eV": 1.374, "absorption_edge's_rise_eV": 1.253, "optical_mass_in_electron_masses": 0.441, "unscreened_plasma_energy_eV": 2.06}, "undoped_with_rigid_bands": {"fermi_level_above_the_conduction_edge_eV": 1.329, "absorption_edge's_rise_eV": 1.338, "optical_mass_in_electron_masses": 0.453, "optical_mass_by_axis": {"across c": 0.424, "along c": 0.526}, "unscreened_plasma_energy_eV": 2.04, "states_at_the_fermi_level_per_eV_cm3": 2e+21}}, "band_at_the_fermi_surface": {"slope_over_the_undoped_band's": 1.01, "with_only_the_seven_nearest_put_down_to_the_array": 1.01, "with_the_array's_own_slowing": 1.01, "weight_kept_percent": 98, "on_the_dopant_percent": 1.0, "mostly_in_its_shell": "d", "on_the_replaced_atom_when_undoped_percent": 0.9}, "scattering_potential_for_electrons_eV_ang3": 18.0, "impurity_bands_in_the_gap": [{"spin": "majority", "mean_eV": 1.51, "range_eV": [1.5, 1.53], "filled_percent": 100, "on_the_dopant_percent": 77, "on_its_neighbours_percent": 14, "can_hold_electrons": 2}], "dopant's_own_levels": [{"shell": "d", "lies": "in the gap", "spin": "majority", "mean_eV": 1.51, "range_eV": [1.5, 1.53], "filled_percent": 100, "on_the_dopant_percent": 77}, {"shell": "d", "lies": "in the conduction band", "spin": "majority", "mean_eV": 5.82, "range_eV": [5.73, 5.9], "filled_percent": 0, "on_the_dopant_percent": 73}], "energies_looked_at_eV": [-1.2, 6.5]}, "r²SCAN, a meta-GGA": {"k_mesh": "3×3×3, through Γ", "spin": "It was started with a moment, and the array's moments are all parallel. An edge's level is the two spins' mean.", "outcome": "Each dopant gives 1 free electron to the host's conduction band, or 1.4×10²¹ cm⁻³.", "moment_bohr_magnetons": {"cell": 2.0, "in_the_dopant's_sphere": 1.84, "in_its_neighbours'": -0.01}, "undoped_gap_eV": 1.749, "gap_change_eV": 0.187, "conduction_edge": {"shift_eV": 0.003, "weight_kept_percent": 99, "on_the_dopant_percent": 0.6, "minority_spin_over_majority_eV": 0.015}, "valence_edge": {"shift_eV": -0.183, "weight_kept_percent": 69, "on_the_dopant_percent": 0.7, "split_in_the_majority_spin_between": [{"shift_eV": -0.187, "weight_percent": 69}, {"shift_eV": 4.058, "weight_percent": 14}], "minority_spin_over_majority_eV": 0.008}, "free_electrons": {"with_the_dopant": {"fermi_level_above_the_conduction_edge_eV": 1.3, "fermi_level_above_the_valence_edge_eV": 3.235, "absorption_edge's_rise_eV": 1.491, "optical_mass_in_electron_masses": 0.473, "unscreened_plasma_energy_eV": 1.99}, "undoped_in_a_uniform_background": {"gap_change_eV": -0.002, "fermi_level_above_the_conduction_edge_eV": 1.344, "absorption_edge's_rise_eV": 1.35, "optical_mass_in_electron_masses": 0.463, "unscreened_plasma_energy_eV": 2.01}, "undoped_with_rigid_bands": {"fermi_level_above_the_conduction_edge_eV": 1.338, "absorption_edge's_rise_eV": 1.346, "optical_mass_in_electron_masses": 0.464, "optical_mass_by_axis": {"across c": 0.444, "along c": 0.512}, "unscreened_plasma_energy_eV": 2.01, "states_at_the_fermi_level_per_eV_cm3": 2.1e+21}}, "band_at_the_fermi_surface": {"slope_over_the_undoped_band's": 0.98, "with_only_the_seven_nearest_put_down_to_the_array": 0.98, "with_the_array's_own_slowing": 0.98, "weight_kept_percent": 97, "on_the_dopant_percent": 1.6, "mostly_in_its_shell": "d", "on_the_replaced_atom_when_undoped_percent": 0.8}, "scattering_potential_for_electrons_eV_ang3": 25.0, "dopant's_own_levels": [{"shell": "d", "lies": "in the conduction band", "spin": "majority", "mean_eV": 2.02, "range_eV": [2.01, 2.04], "filled_percent": 100, "on_the_dopant_percent": 83}, {"shell": "d", "lies": "in the conduction band", "spin": "majority", "mean_eV": 4.21, "range_eV": [4.06, 4.38], "filled_percent": 0, "on_the_dopant_percent": 72}, {"shell": "d", "lies": "in the conduction band", "spin": "minority", "mean_eV": 5.33, "range_eV": [4.94, 6.02], "filled_percent": 0, "on_the_dopant_percent": 56}], "energies_looked_at_eV": [-1.2, 5.4]}, "TASK, a meta-GGA made for band gaps": {"k_mesh": "3×3×3, through Γ", "spin": "It was started with a moment, and the array's moments are all parallel. An edge's level is the two spins' mean.", "outcome": "Each dopant gives 1 free electron to the host's conduction band, or 1.4×10²¹ cm⁻³.", "moment_bohr_magnetons": {"cell": 2.02, "in_the_dopant's_sphere": 2.0, "in_its_neighbours'": -0.14}, "undoped_gap_eV": 2.671, "gap_change_eV": 0.163, "conduction_edge": {"shift_eV": -0.031, "weight_kept_percent": 99, "on_the_dopant_percent": 0.5, "minority_spin_over_majority_eV": 0.026}, "valence_edge": {"shift_eV": -0.194, "weight_kept_percent": 70, "on_the_dopant_percent": 0.7, "split_in_the_majority_spin_between": [{"shift_eV": -0.199, "weight_percent": 70}, {"shift_eV": 4.07, "weight_percent": 15}], "minority_spin_over_majority_eV": 0.01}, "free_electrons": {"with_the_dopant": {"fermi_level_above_the_conduction_edge_eV": 1.192, "fermi_level_above_the_valence_edge_eV": 4.025, "absorption_edge's_rise_eV": 1.354, "optical_mass_in_electron_masses": 0.548, "unscreened_plasma_energy_eV": 1.85}, "undoped_in_a_uniform_background": {"gap_change_eV": -0.034, "fermi_level_above_the_conduction_edge_eV": 1.261, "absorption_edge's_rise_eV": 1.239, "optical_mass_in_electron_masses": 0.47, "unscreened_plasma_energy_eV": 2.0}, "undoped_with_rigid_bands": {"fermi_level_above_the_conduction_edge_eV": 1.249, "absorption_edge's_rise_eV": 1.26, "optical_mass_in_electron_masses": 0.474, "optical_mass_by_axis": {"across c": 0.443, "along c": 0.549}, "unscreened_plasma_energy_eV": 1.99, "states_at_the_fermi_level_per_eV_cm3": 2.1e+21}}, "band_at_the_fermi_surface": {"slope_over_the_undoped_band's": 0.87, "with_only_the_seven_nearest_put_down_to_the_array": 0.87, "with_the_array's_own_slowing": 0.86, "weight_kept_percent": 78, "on_the_dopant_percent": 13.0, "mostly_in_its_shell": "d", "on_the_replaced_atom_when_undoped_percent": 0.8}, "impurity_bands_in_the_gap": [{"spin": "majority", "mean_eV": 2.25, "range_eV": [2.24, 2.26], "filled_percent": 100, "on_the_dopant_percent": 84, "on_its_neighbours_percent": 10, "can_hold_electrons": 2}], "dopant's_own_levels": [{"shell": "d", "lies": "in the gap", "spin": "majority", "mean_eV": 2.25, "range_eV": [2.24, 2.26], "filled_percent": 100, "on_the_dopant_percent": 84}, {"shell": "d", "lies": "in the conduction band", "spin": "majority", "mean_eV": 4.15, "range_eV": [4.1, 4.17], "filled_percent": 0, "on_the_dopant_percent": 73}, {"shell": "d", "lies": "in the conduction band", "spin": "majority", "mean_eV": 4.24, "range_eV": [4.2, 4.27], "filled_percent": 0, "on_the_dopant_percent": 79}, {"shell": "d", "lies": "in the conduction band", "spin": "majority", "mean_eV": 5.3, "range_eV": [5.0, 5.56], "filled_percent": 0, "on_the_dopant_percent": 57}, {"shell": "d", "lies": "in the conduction band", "spin": "minority", "mean_eV": 6.01, "range_eV": [5.8, 6.31], "filled_percent": 0, "on_the_dopant_percent": 66}], "energies_looked_at_eV": [-1.1, 6.3], "notes": ["The mass with the dopant is rough, and may change much with the cell, since the band keeps only 59% of its weight at the sampled k-points."]}, "LAK, a meta-GGA made for gaps and bonding": {"k_mesh": "3×3×3, through Γ", "spin": "It was started with a moment, and the array's moments are all parallel. An edge's level is the two spins' mean.", "outcome": "Each dopant gives 1 free electron to the host's conduction band, or 1.4×10²¹ cm⁻³.", "moment_bohr_magnetons": {"cell": 2.01, "in_the_dopant's_sphere": 1.85, "in_its_neighbours'": -0.01}, "undoped_gap_eV": 1.981, "gap_change_eV": 0.199, "conduction_edge": {"shift_eV": 0.015, "weight_kept_percent": 99, "on_the_dopant_percent": 0.6, "minority_spin_over_majority_eV": 0.013}, "valence_edge": {"shift_eV": -0.184, "weight_kept_percent": 70, "on_the_dopant_percent": 0.7, "split_in_the_majority_spin_between": [{"shift_eV": -0.188, "weight_percent": 70}, {"shift_eV": 4.156, "weight_percent": 13}], "minority_spin_over_majority_eV": 0.008}, "free_electrons": {"with_the_dopant": {"fermi_level_above_the_conduction_edge_eV": 1.271, "fermi_level_above_the_valence_edge_eV": 3.451, "absorption_edge's_rise_eV": 1.473, "optical_mass_in_electron_masses": 0.474, "unscreened_plasma_energy_eV": 1.99}, "undoped_in_a_uniform_background": {"gap_change_eV": 0.017, "fermi_level_above_the_conduction_edge_eV": 1.312, "absorption_edge's_rise_eV": 1.337, "optical_mass_in_electron_masses": 0.463, "unscreened_plasma_energy_eV": 2.02}, "undoped_with_rigid_bands": {"fermi_level_above_the_conduction_edge_eV": 1.309, "absorption_edge's_rise_eV": 1.317, "optical_mass_in_electron_masses": 0.464, "optical_mass_by_axis": {"across c": 0.443, "along c": 0.511}, "unscreened_plasma_energy_eV": 2.01, "states_at_the_fermi_level_per_eV_cm3": 2.1e+21}}, "band_at_the_fermi_surface": {"slope_over_the_undoped_band's": 0.98, "with_only_the_seven_nearest_put_down_to_the_array": 0.98, "with_the_array's_own_slowing": 0.98, "weight_kept_percent": 97, "on_the_dopant_percent": 1.8, "mostly_in_its_shell": "d", "on_the_replaced_atom_when_undoped_percent": 0.9}, "scattering_potential_for_electrons_eV_ang3": 24.0, "impurity_bands_in_the_gap": [{"spin": "majority", "mean_eV": 1.93, "range_eV": [1.92, 1.94], "filled_percent": 100, "on_the_dopant_percent": 83, "on_its_neighbours_percent": 10, "can_hold_electrons": 2}], "dopant's_own_levels": [{"shell": "d", "lies": "in the gap", "spin": "majority", "mean_eV": 1.93, "range_eV": [1.92, 1.94], "filled_percent": 100, "on_the_dopant_percent": 83}, {"shell": "d", "lies": "in the conduction band", "spin": "majority", "mean_eV": 4.3, "range_eV": [4.07, 4.43], "filled_percent": 0, "on_the_dopant_percent": 70}, {"shell": "d", "lies": "in the conduction band", "spin": "minority", "mean_eV": 5.42, "range_eV": [5.16, 5.75], "filled_percent": 0, "on_the_dopant_percent": 61}, {"shell": "d", "lies": "in the conduction band", "spin": "majority", "mean_eV": 5.63, "range_eV": [5.33, 5.77], "filled_percent": 0, "on_the_dopant_percent": 45}], "energies_looked_at_eV": [-1.2, 5.7]}, "agreement": "The methods agree on the number of free carriers. At the undoped lattice the gap widens in HSE06, r²SCAN, TASK and LAK. Against the rigid bands', the optical mass changes by no more than 8% in HSE06, r²SCAN and LAK, and rises in TASK. That difference may be due to the correction for the array, rather than to the functionals."}, "run_times": ["PBEsol relaxation of a doped cell in VASP, 14 runs (28 to 63 atoms): 122 to 870 s each on 8 vCPUs (AMD EPYC, Intel Xeon).", "r²SCAN relaxation of a doped cell in VASP, 4 runs (28 to 63 atoms): 2,470 to 6,604 s each on 32 vCPUs (AMD EPYC, Intel Xeon).", "r²SCAN relaxation of a doped cell in VASP, 2 runs (28 atoms): 1,535 to 2,152 s each on 16 vCPUs (AMD EPYC).", "r²SCAN bands of the doped cell in VASP (63 atoms): 1,332 s on 32 vCPUs (Intel Xeon).", "r²SCAN bands of the undoped cell in VASP (63 atoms): 956 s on 32 vCPUs (AMD EPYC).", "r²SCAN bands of the undoped cell with carriers in a uniform background in VASP (63 atoms): 1,035 s on 32 vCPUs (AMD EPYC).", "TASK bands of the doped cell in VASP (63 atoms): 2,460 s on 32 vCPUs (AMD EPYC).", "TASK bands of the undoped cell in VASP (63 atoms): 1,059 s on 32 vCPUs (AMD EPYC).", "TASK bands of the undoped cell with carriers in a uniform background in VASP (63 atoms): 1,201 s on 32 vCPUs (AMD EPYC).", "LAK bands of the doped cell in VASP (63 atoms): 1,720 s on 32 vCPUs (AMD EPYC).", "LAK bands of the undoped cell in VASP (63 atoms): 660 s on 32 vCPUs (AMD EPYC).", "LAK bands of the undoped cell with carriers in a uniform background in VASP (63 atoms): 669 s on 32 vCPUs (AMD EPYC).", "HSE06 bands of the doped cell in VASP (63 atoms): 13,168 s on 32 vCPUs (AMD EPYC).", "HSE06 bands of the undoped cell in VASP (63 atoms): 5,249 s on 32 vCPUs (AMD EPYC).", "HSE06 bands of the undoped cell with carriers in a uniform background in VASP (63 atoms): 11,354 s on 32 vCPUs (Intel Xeon).", "r²SCAN stress of the doped cell in VASP (63 atoms): 2,340 s on 32 vCPUs (AMD EPYC).", "r²SCAN stress of the undoped cell in VASP (63 atoms): 613 s on 32 vCPUs (AMD EPYC)."]}